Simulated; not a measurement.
{"formula": "La2W2C3", "space_group": "C2/m", "property": "orbital make-up of the electronic states", "method": {"name": "r²SCAN, with Löwdin's projections of the states", "program": "our DFT code", "known_error": "In our tests on 61 crystals, our DFT code and VASP agreed within 0.05 eV on a centre and 1 point on a share nine times in ten, but another choice of orbitals often changes a share by 10 to 60% of itself, and typically moves a centre by 0.1 eV, or by 0.3 for an early metal's d and 0.7 for a metal's p."}, "notes": ["Our DFT code projects the states on free atoms' orbitals, made orthogonal by Löwdin's method, and our own script averages over energy, so counts and shares are approximate.", "A shell's centre is the mean energy of the middle 80% of its filled states, over all its element's atoms, and its marks are the means around their 10% and 90% points. Its count includes its share of the bonds, so a formally empty shell has one too.", "Energies are from the Fermi level, and states are counted down to −12 eV, or −17 for La 5d, W 5d and C 2p. A shell may have gaps between its marks, so its centre is a mean and needn't be a level. Weight in a distant band can pull a mark far out, and the centre too.", "Densities of states are of both spins, and are converged to about 5%, except beside narrow peaks and in dips. Those at the Fermi level are averaged over about 0.1 eV, so beside a steep edge they take in its tail.", "The rest of the states lies in shells that aren't named, such as most elements' outer s, or in no orbital, as between the atoms. Most metals' empty p shells aren't projected on, so their neighbours' counts and shares take in part of that weight.", "The d shell of La is wide enough to take in part of the neighbours' states, so its weight in the filled states and at the Fermi level can be too high.", "The f shell of La is empty in the free atom, so its count is mixed in from other states, and its weight in the filled states and at the Fermi level depends much on the projection.", "These states are calculated without spin–orbit coupling, which would split W 5d."], "structure": {"cell": {"a": 12.561, "b": 3.439, "c": 6.021, "beta": 117.32}, "sites": [["La", "4i", 0.3959, 0, 0.1977], ["W", "4i", 0.16, 0, 0.3194], ["C", "2a", 0, 0, 0], ["C", "4i", 0.2549, 0, 0.7213]], "relaxed_in": "r²SCAN", "starting_structure": "a calculated one, made by putting other elements into a structure from the Materials Project or the Crystallography Open Database and relaxing it with the learned potential PET-OMat"}, "values": {"filled_shells": {"La 5d": {"electrons_per_atom": 2.2, "centre_eV": null, "lower_mark_eV": null, "upper_mark_eV": -0.5}, "La 4f": {"electrons_per_atom": 0.2, "centre_eV": -1.89, "lower_mark_eV": -6.1, "upper_mark_eV": -0.3}, "W 5d": {"electrons_per_atom": 4.7, "centre_eV": -3.12, "lower_mark_eV": null, "upper_mark_eV": -0.5}, "C 2p": {"electrons_per_atom": 3.2, "centre_eV": -3.43, "lower_mark_eV": -5.5, "upper_mark_eV": -1.6}}, "states_at_the_fermi_level_per_eV_per_atom": 0.33, "mean_states_per_eV_per_atom_in_ranges_from_the_fermi_level": {"−1.5 to 0 eV": 0.52, "−0.3 to 0 eV": 0.41, "0 to 0.3 eV": 0.37, "0 to 1.5 eV": 0.42}, "shares_at_the_fermi_level_percent": {"W 5d": 44, "La 5d": 27, "C 2p": 14, "La 4f": 7, "the rest": 9}, "states_at_the_fermi_level_per_eV_per_atom_of_its_element": {"La 5d": 0.31, "La 4f": 0.076, "W 5d": 0.5, "C 2p": 0.11}}, "ground_state": {"method": "r²SCAN", "program": "our DFT code", "energy_above_hull_meV_per_atom": 24, "magnetic_order": "none"}, "notes_on_the_results": {"notes": ["Part of La 5d lies far down, among the s bands, which pull its lower mark down to −9.5 eV, and can pull its centre too, which comes out at −2.74 eV, so neither is given as a value.", "Part of W 5d lies far down, among the s bands, which pull its lower mark down to −8.2 eV, so that isn't given as a value.", "Within 1.5 eV of the Fermi level the density of states, per eV and atom and averaged over about 0.1 eV, is highest (0.79) at −0.50 eV. It stays above half of that from −1.28 to −0.12 eV. Within 1.5 eV of the Fermi level it is lowest (0.33) at +0.05 eV.", "The remaining notes are on the crystal's structure and ground state.", "The crystal lies 24 meV per atom above another structure of this formula, one built by analogy with a form of Pr₂Mo₂C₃, in space group P2_1/c."]}, "run_times": {"this_property": ["Our DFT code, r²SCAN single point with density of states (7 atoms, 847 k-points, 4,800-point k-mesh for the density of states): 36 s on 16 vCPUs (AMD EPYC)."]}}